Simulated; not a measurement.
{"formula": "FeCo5Al6", "space_group": "Cmmm", "property": "surface energy and work function", "of": {"face": "(0 0 1)", "termination": "half a plane of FeCo2, with 3 Al at 1.40 Å beneath it as cut"}, "method": {"name": "r²SCAN on a slab", "program": "dft"}, "notes": ["The cut leaves half of one plane on each side, and a face that ends in a whole plane can have very different values.", "The slab is bare and stoichiometric. A learned potential (PET-OMat) chose its cut and starting positions, from which r²SCAN relaxed it.", "The remaining notes are on the crystal's structure and ground state.", "r²SCAN puts the magnetic metals Cr, Fe and Co too low in energy beside many of their compounds, so one that has been made can seem unstable, most of all where that element is among its competing phases."], "caution": "Some of these results are doubtful; see the notes after them.", "values": {"surface_energy_J_per_m2": null, "work_function_eV": null}, "structure": {"cell": {"a": 3.995, "b": 11.985, "c": 5.653}, "sites": [["Fe", "2a", 0, 0, 0], ["Co", "2d", 0, 0, 0.5], ["Co", "4i", 0, 0.3319, 0], ["Co", "4j", 0, 0.3323, 0.5], ["Al", "4l", 0, 0.5, 0.2474], ["Al", "8n", 0, 0.1656, 0.2482]], "relaxed_in": "r²SCAN", "starting_structure": "a calculated one from the Alexandria database", "slab": {"atoms": 48, "thickness_A": 11.3, "surface_cell": {"a": 3.99, "b": 11.98, "gamma": 90.0}}}, "ground_state": {"method": "r²SCAN", "program": "dft", "energy_above_hull_meV_per_atom": 9, "magnetic_order": "ferrimagnetic", "kind_of_order_is_decided_in_this_method": false}, "notes_on_the_results": {"notes": ["Those differ slightly, which adds to the error of any difference between the runs, and can by itself fail a check.", "The slab, or the cell that it's set against, may not have kept the crystal's state of spins and orbitals. So its figures are unreliable, and none is given as a value.", "The cut breaks 33.4 Co–Al (2.44 to 2.45 Å), 16.7 Co–Co (2.80 to 2.83 Å), 16.7 Fe–Al (2.43 to 2.44 Å), 12.5 Al–Al (2.80 to 2.81 Å) and 4.2 Fe–Co (2.83 Å) bonds per nm², for the two new faces together.", "The remaining notes are on the crystal's structure and ground state.", "The magnetic order is undecided, since the lowest states are too close to rank with confidence. DFT often gives a metal weak moments that the real one lacks, so this one's may not be real."], "on_the_method": {"known_error": "None applies, since it gives no value."}}, "run_times": {"this_property": ["The learned potential PET-OMat, first guess at the structure, which DFT may not use (12 atoms): 8 s on 4 vCPUs (AMD EPYC).", "The learned potential PET-OMat, screening and relaxations of candidate slabs, 4 runs: from 21 s (at most 96 atoms, 1 face) to 4.2 min (at most 96 atoms, 13 faces) on 16 vCPUs (AMD EPYC), summing to 6.4 min.", "r²SCAN relaxation in a fixed cell, 4 runs (spin-polarised, cell with vacuum): from 55 s (24 atoms, 70 k-points, 5 steps) to 6.1 min (72 atoms, 28 k-points, 8 steps) on 16 vCPUs (AMD EPYC), summing to 11 min.", "r²SCAN single point, 7 runs (spin-polarised): from 51 s (12 atoms, 2,352 k-points) to 4.6 min (12 atoms, 1,650 k-points) on 16 vCPUs (AMD EPYC), summing to 15 min.", "r²SCAN single point (24 atoms, 196 k-points, spin-polarised, cell with vacuum): 5.0 min on 16 vCPUs (AMD EPYC).", "Together these used 9.9 vCPU-hours.", "These runs were for 4 cuts of its faces together."]}}